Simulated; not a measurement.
{"formula": "Na6Si3OS8", "space_group": "P2_1/c", "property": "relaxed structure and ground state", "method": {"name": "SCAN", "program": "VASP 6.6.1", "in_general": "The crystal is relaxed with density functional theory in VASP, a plane-wave PAW code, using SCAN, a meta-GGA functional, with spin. DFT starts from a learned potential's guess (PET-MAD or PET-OMat) where that lies near the starting structure, and from the starting structure too where the guess goes far. A few collinear magnetic orders are tried wherever a moment survives, and the relaxation keeps the starting symmetry unless such an order lowers it. All this is at 0 K, for perfectly ordered crystals, without zero-point energy, spin–orbit coupling, a Hubbard U or long-range dispersion forces. VASP gives the energies, forces and stresses, and our own optimiser moves the atoms and the cell, with the stress corrected for the finite cutoff."}, "values": {"volume_Å3_per_atom": 21.53, "density_g_per_cm3": 2.12, "formation_energy_eV_per_atom": -1.388, "band_gap_eV": 4.12, "least_direct_gap_eV": 4.16, "magnetic_order": "none"}, "structure": {"cell": {"a": 6.757, "b": 14.253, "c": 17.397, "beta": 112.31}, "sites": [["Na", "4e", 0.0094, 0.0745, 0.0888], ["Na", "4e", 0.071, 0.6518, 0.8625], ["Na", "4e", 0.1037, 0.1864, 0.3265], ["Na", "4e", 0.2748, 0.0624, 0.5282], ["Na", "4e", 0.3477, 0.5012, 0.2917], ["Na", "4e", 0.4593, 0.1724, 0.9867], ["Si", "4e", 0.1912, 0.6457, 0.6511], ["Si", "4e", 0.3043, 0.6426, 0.1246], ["Si", "4e", 0.487, 0.232, 0.1747], ["O", "4e", 0.1867, 0.7417, 0.1298], ["S", "4e", 0.0855, 0.5376, 0.1227], ["S", "4e", 0.1036, 0.1158, 0.8428], ["S", "4e", 0.2067, 0.2462, 0.0708], ["S", "4e", 0.2456, 0.6757, 0.3417], ["S", "4e", 0.2869, 0.5616, 0.5739], ["S", "4e", 0.4098, 0.1405, 0.2599], ["S", "4e", 0.4181, 0.6355, 0.0298], ["S", "4e", 0.4381, 0.6284, 0.7756]], "relaxed_in": "SCAN", "starting_structure": "a measured one from the Crystallography Open Database", "before_relaxation": {"space_group": "P2_1/c", "cell": {"a": 6.801, "b": 14.341, "c": 17.514, "beta": 112.29}, "sites": [["Na", "4e", 0.0116, 0.0765, 0.0881], ["Na", "4e", 0.0699, 0.6512, 0.8616], ["Na", "4e", 0.1075, 0.186, 0.327], ["Na", "4e", 0.2742, 0.0625, 0.5278], ["Na", "4e", 0.3455, 0.5009, 0.2918], ["Na", "4e", 0.4573, 0.1704, 0.9873], ["Si", "4e", 0.1939, 0.6462, 0.6509], ["Si", "4e", 0.3045, 0.6436, 0.1243], ["Si", "4e", 0.4916, 0.2331, 0.1772], ["O", "4e", 0.186, 0.7423, 0.1277], ["S", "4e", 0.0889, 0.539, 0.1229], ["S", "4e", 0.0972, 0.1156, 0.8424], ["S", "4e", 0.2138, 0.2475, 0.0738], ["S", "4e", 0.2456, 0.6774, 0.3407], ["S", "4e", 0.2883, 0.5613, 0.5746], ["S", "4e", 0.4139, 0.1415, 0.2609], ["S", "4e", 0.4199, 0.6358, 0.0308], ["S", "4e", 0.4365, 0.6293, 0.7738]]}}, "measured": ["The calculation began from the structure of COD 7044187 (Wu et al., Dalton Trans., 2017, doi:10.1039/C7DT03125D)."], "notes_on_the_results": {"notes": ["Relaxed Na₆Si₃OS₈: space group P2_1/c, 72 atoms in the primitive cell, 21.53 Å³ per atom, 2.12 g/cm³", "Neighbours: Na1 has 6 S at 2.78 to 3.31 Å [NaS₆ octahedron, uneven bonds, angles 66 to 103°]. Na2 has 6 S (4 at 2.81 to 2.97 and 2 at 3.35 to 3.38 Å) [1 more S at 3.97 Å]. Na3 has 1 O at 2.49 Å, 5 S at 2.79 to 3.33 Å and 2 Si at 3.23 and 3.24 Å. Na4 has 6 S (5 at 2.82 to 2.98 and 1 at 3.36 Å) and 1 Si at 3.34 Å [NaS₆ octahedron, uneven bonds, angles 64 to 102°]. Na5 has 6 S at 2.72 to 2.92 Å [NaS₆ octahedron, angles 73 to 105°]. Na6 has 5 S at 2.81 to 2.91 Å [NaS₅ square pyramid]. Si1 and Si2 have 1 O at 1.64 Å and 3 S at 2.07 to 2.20 Å [SiOS₃ tetrahedron, angles 104 to 117°]. Si3 has 4 S at 2.07 to 2.18 Å [SiS₄ tetrahedron, angles 105 to 118°]. O has 2 Si at 1.64 Å (152° apart) and 1 Na at 2.49 Å. S1 and S4 have 1 Si at 2.09 to 2.10 Å and 5 Na at 2.79 to 2.99 Å. S2 and S7 have 1 Si at 2.07 to 2.08 Å and 5 Na at 2.72 to 3.35 Å. S3 and S5 have 1 Si at 2.07 to 2.08 Å and 4 Na at 2.78 to 2.94 Å. S6 has 2 Si at 2.18 and 2.20 Å (105° apart) and 3 Na (1 at 2.80, 1 at 2.92 and 1 at 3.31 Å). S8 has 2 Si at 2.15 and 2.19 Å (106° apart) and 3 Na (1 at 2.86, 1 at 3.36 and 1 at 3.38 Å). The shortest Si–Si distance is 3.19 Å and Na–Na 3.54 Å.", "Formation energy: −1.388 eV per atom, from bcc Na (space group Im-3m), Si (space group Fd-3m), O₂ molecules and orthorhombic S₈ (space group Fddd).", "Magnetism: no moments survive from a start with parallel spins.", "Band gap (SCAN): 4.12 eV, indirect, from the zone-boundary point k = (0.5, 0, 0) to Γ. The least direct gap is 4.16 eV, at the zone-boundary point k = (0.5, 0, 0). Here k is in the reciprocal axes of the conventional cell."]}, "run_times": {"this_calculation": ["The learned potential PET-MAD, first guess at the structure, which DFT may not use (72 atoms): 26 s on 4 vCPUs (AMD EPYC).", "VASP, SCAN single point, 2 runs (72 atoms): 20 min (4 k-points, spin-polarised, light settings) and 22 min (16 k-points) on 16 vCPUs (Intel Xeon).", "The learned potential PET-OMat, finite-difference Hessian to precondition DFT's relaxation (72 atoms): 35 s on 4 vCPUs (AMD EPYC).", "VASP, SCAN relaxation (72 atoms, 4 k-points, 15 steps): 1.9 h on 32 vCPUs (AMD EPYC).", "VASP, SCAN single point with band energies (72 atoms, 8 k-points, bands at 77 k-points): 94 min on 32 vCPUs (Intel Xeon).", "Together these used 122 vCPU-hours."]}}